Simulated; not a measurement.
{"formula": "Y2Ni3RhP4", "space_group": "P-4m2", "property": "plasma frequency and Fermi velocity", "method": {"name": "r²SCAN", "program": "The DFT code and BoltzTraP2 26.3.1", "known_error": "In our tests on 28 metals, its plasma frequencies missed the measured ones by 13% in the median and were mostly too high, most of all in the magnets Fe and FeSn, at 1.7 and 2.6 times the measured."}, "notes": ["BoltzTraP2 interpolated the bands from 846 irreducible k-points. The sums over the Fermi surface are at 300 K, without spin–orbit coupling. The plasma frequency is Drude's, unscreened. All electrons are taken to have one mean free path λ, which isn't calculated. Correlations that make electrons heavier are left out.", "These are the figures of the magnetic order that is given, and can change much with that order."], "caution": "The crystal's structure or ground state is in some doubt; see the notes after the results.", "values": {"plasma_frequency_eV": 3.44, "rms_fermi_velocity_1e5_m_per_s": 4.31, "resistivity_times_mean_free_path_1e-16_ohm_m2": 19.9, "lowest_plasma_frequency_eV": 2.62, "highest_plasma_frequency_eV": 3.78, "resistivity_times_mean_free_path_along_best_axis_1e-16_ohm_m2": 15.7, "resistivity_times_mean_free_path_along_worst_axis_1e-16_ohm_m2": 42.8, "spin_polarisation_of_current_percent": 17}, "structure": {"cell": {"a": 4.002, "c": 9.126}, "sites": [["Y", "2g", 0, 0.5, 0.2592], ["Ni", "1a", 0, 0, 0], ["Ni", "2g", 0, 0.5, 0.6144], ["Rh", "1b", 0.5, 0.5, 0], ["P", "1c", 0.5, 0.5, 0.5], ["P", "1d", 0, 0, 0.5], ["P", "2g", 0, 0.5, 0.8614]], "relaxed_in": "r²SCAN", "starting_structure": "a calculated one from the Alexandria database"}, "ground_state": {"method": "r²SCAN", "program": "dft", "energy_above_hull_meV_per_atom": 56, "magnetic_order": "ferromagnetic", "kind_of_order_is_decided_in_this_method": false}, "notes_on_the_results": {"notes": ["The plasma frequency is 3.78 eV in the ab plane and 2.62 along c, with a root mean square of 3.44.", "The resistivity times λ is 15.7 × 10⁻¹⁶ Ω m² in the ab plane and 42.8 along c, with a harmonic mean of 19.9.", "The mean plasma frequency is 2.63 eV for the majority spin and 2.22 eV for the minority spin, which add in squares. In these sums the two spins have 0.17 and 0.18 states per eV and atom, with root-mean-square velocities of 4.74 and 3.87 × 10⁵ m/s. With one relaxation time, the current's spin polarisation is 17%, in favour of the majority spin.", "The remaining notes are on the crystal's structure and ground state.", "The magnetic order is undecided, since the lowest states are too close to rank with confidence. DFT often gives a metal weak moments that the real one lacks, so this one's may not be real."]}, "run_times": {"this_property": ["r²SCAN single point with band energies, 8 runs (10 atoms, 576 k-points, spin-polarised): from 21 s (bands at 60 k-points) to 50 s (bands at 320 k-points) on 16 vCPUs (AMD EPYC), summing to 5.2 min.", "BoltzTraP2, band interpolation and Boltzmann transport, 4 runs (10 atoms): from 5 s (9 bands, 60 irreducible k-points) to 11 s (11 bands, 846 irreducible k-points) on 4 vCPUs (Intel Xeon), summing to 31 s.", "Together these used 85 vCPU-minutes."]}}